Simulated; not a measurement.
{"formula": "BaGa2Ge2O8", "space_group": "P2_1/c", "property": "point defect", "of": {"defect": "Dy on Ba's site"}, "method": {"name": "r²SCAN supercell at one k-point, searched from several starting structures in PBEsol, corrected for its size, and set against HSE06's band edges, with the 4f electrons of Dy held in the core, as many as Dy³⁺ has", "program": "VASP 6.6.1, with our DFT code for the band edges and the permittivity, and pydefect 0.10.1 for the correction", "known_error": "This sort of defect wasn't checked systematically, but donors' levels deeper than 0.1 eV were 0.4 eV from measured ones on average, and anion vacancies' 0.6 eV; any level at which the 4f shell of Dy gains or loses an electron is missing, and so is any charge that needs one; formation energies were 0.5 eV off for Schottky and Frenkel pairs, nearly all in halides, and a like calculation of neutral oxygen vacancies was 0.8 eV off."}, "notes": ["Charges from +1 to −1 were calculated, in a supercell of 104 atoms whose images lie 12.8 Å apart. There, at one mean-value k-point, away from Γ, VASP relaxed ten defect structures with PBEsol, and then, with r²SCAN, the best at each charge that the defect held. A relaxation stops, often at its first step in the second functional, once it is predicted to gain under 4 meV more in the first or 8 meV in the second, and that gain is counted. One that runs out of steps may have up to 50 meV left. The size correction (after Kumagai and Oba) uses a static permittivity of 7.1 to 7.3 by axis.", "The remaining notes are on the crystal's structure and ground state.", "The gap in r²SCAN is typically 20 to 30% too narrow, by our tests."], "caution": "Some of these results are doubtful; see the notes after them.", "structure": {"cell": {"a": 8.794, "b": 9.954, "c": 9.372, "beta": 90.32}, "sites": [["Ba", "4e", 0.2499, 0.0879, 0.1087], ["Ga", "4e", 0.0712, 0.6919, 0.0615], ["Ga", "4e", 0.4328, 0.0798, 0.7288], ["Ge", "4e", 0.0628, 0.0835, 0.7355], ["Ge", "4e", 0.4386, 0.6961, 0.065], ["O", "4e", 0.006, 0.0771, 0.3027], ["O", "4e", 0.0587, 0.6336, 0.6257], ["O", "4e", 0.0629, 0.1916, 0.5898], ["O", "4e", 0.2447, 0.0879, 0.8137], ["O", "4e", 0.2609, 0.6433, 0.0065], ["O", "4e", 0.4297, 0.1906, 0.5746], ["O", "4e", 0.4411, 0.6363, 0.624], ["O", "4e", 0.4928, 0.0896, 0.2992]], "relaxed_in": "r²SCAN", "starting_structure": "a measured one from the Crystallography Open Database"}, "values": {"host_band_gap_eV": 5.32, "stable_charges": [1, 0], "further_charges_may_be_stable": true, "transition_levels": [{"charges": "+1/0", "above_valence_band_eV": null, "below_conduction_band_eV": null}], "formation_energy_with_fermi_level_at_valence_band_top_eV": {"+1": -1.76, "0": null}, "formation_energy_with_fermi_level_in_mid_gap_eV": 0.9, "growth_for_these_energies": {"favours_the_defect": "most", "chemical_potentials_from_elements_at_0_K_eV": {"Dy": -6.16, "Ba": -4.55}, "in_equilibrium_with": ["elemental Ge", "solid Ga₂O₃ from the Materials Project", "solid BaGe₄O₉ from the Materials Project", "solid Dy₂Ge₂O₇ from the Materials Project"]}, "unpaired_electrons_outside_4f_shells": {"+1": 0, "0": 1}}, "ground_state": {"method": "r²SCAN", "program": "our DFT code", "energy_above_hull_meV_per_atom": 0, "magnetic_order": "none"}, "notes_on_the_results": {"notes": ["Aligned by the mean electrostatic potential, HSE06's valence-band top lies 0.83 eV below r²SCAN's, and its conduction-band bottom 0.38 eV above r²SCAN's, whose gap is 4.11 eV with the supercell's settings. Unless it is said below, a deep level stays put while those edges move, so its depth changes by that edge's shift.", "It isn't known whether the defect can turn negative.", "At a charge of +1, it has 7 O at 2.43 to 2.61 Å, where Ba had 7 O at 2.73 to 2.82 Å. At a charge of 0 the defect has the localised electron. 33% of its orbital is on one Ge, with 50% in all on four O and 7% on one Dy nearby. The Ge's 4 bonds to O, of 1.76 to 1.83 Å, lengthen by between 0.05 and 0.44 Å. At one O, the angle between its two bonds closes from 133° to 123°.", "The following capture's numbers are only for information, and aren't settled, since the energy of one of its two charges isn't. At a charge of 0 the defect can capture a hole from the valence-band top, which frees 4.40 eV. The atoms then move, by 6.4 amu^½ Å in mass-weighted distance, and give 2.47 eV to phonons, so the emission peaks at 1.93 eV. Of that relaxation, 0.33 eV is the correction for the cell's size, mostly for the ions' polarisation beyond it. The motion and its forces are only those within the cell. By the forces that set off that motion, the phonons' mean energy is 46 meV, and so the Huang–Rhys factor is 54. That makes the band 0.79 eV wide at half its height in the cold, and 0.94 eV at 300 K. The two states' parabolas cross 0.37 eV up, which is the classical barrier to capture without light. Any error in HSE06's gap passes into these energies.", "The 4f electrons of Dy are held in the core, so any band edge, level or trapping that they would bring is left out. At a charge of −1 the extra electrons spread widely from each of the search's usual starting structures that settled in PBEsol, whose conduction band lies too low. So four distorted starting structures were relaxed again at a k-point where that band lies 0.49 eV higher. None gave a settled structure with those electrons localised in the gap. A DX centre isn't ruled out.", "At a charge of 0 the electron is loosely trapped. In our tests such ones came out up to 1.1 eV deeper than in HSE06, so that charge's energy and levels aren't settled.", "These numbers aren't settled, and are only for information. With the Fermi level at the valence-band top, the formation energy came out at 2.64 eV at a charge of 0. A localised carrier's energy is from an orbital of the distorted cell without it, and moves with its band edge from r²SCAN to HSE06. Counted from the valence-band top, the runs put the level (+1/0) at 4.40 eV.", "O₂ is taken as no richer than at 1000 K and 1 bar, and all else is at 0 K. With the Fermi level less than 1.76 eV above the valence-band top its energy is below zero, so it would form until it had pushed the Fermi level back.", "Only the nearest neighbours are listed, so longer bonds may be left out. HSE06 often makes so wide a gap too narrow, by a few tenths of an eV or, in the widest, by over 2 eV, so levels may lie further from one edge or both than is given, and one just inside the true gap may be missed. The edges' error also passes into the formation energies of charged states, and of those with a shallow or localised carrier.", "The remaining notes are on the crystal's structure and ground state.", "An estimate puts this formula's other structure higher. It rests on a stored DFT result in our DFT code's r²SCAN+rVV10, shifted by a fit to the scale of our DFT code's r²SCAN. Only the shift depends on a structure that a learned potential relaxed."]}, "run_times": {"this_property": ["Our DFT code, r²SCAN single point (52 atoms, 16 k-points): 18 s on 16 vCPUs (AMD EPYC).", "Our DFT code, HSE06 single point with band energies (52 atoms, 8 k-points, bands at 1 k-point): 3.6 min on 32 vCPUs (AMD EPYC).", "Our DFT code, r²SCAN single point with band energies (52 atoms, 24 k-points, bands at 4 k-points): 23 s on 16 vCPUs (AMD EPYC).", "Our DFT code, r²SCAN DFPT Γ-point phonons, permittivity and Born charges with their ground state (52 atoms, 16 k-points, further k-points of its own for the field's response): 4.8 min on 16 vCPUs (AMD EPYC).", "pydefect, finite-size charge corrections, 17 runs: 2 to 3 s each on 4 vCPUs (AMD EPYC), summing to 44 s.", "Its runs, timed or not, include those on the perfect crystal, and any on an element, but not those behind its hull of competing phases."]}}